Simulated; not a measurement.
{"formula": "LaPoF", "space_group": "P6_3/mmc", "property": "Bader charges", "method": {"name": "r²SCAN, with Bader's analysis of the density", "program": "our DFT code", "known_error": "In our tests on over 100 crystals, our DFT code's and VASP's mean charges of an element differed by 0.01 e in the median, and by about 0.3 e at most, in perchlorates, where our DFT code's match a calculation with all the electrons."}, "notes": ["A Bader charge is not an oxidation state: in a salt it's usually smaller, and in an alloy it also counts how the atoms share the space.", "Our own script averages the atoms' charges, and gives any maximum of the density on a bond between two like atoms of a non-metal or metalloid to those atoms.", "The values leave out spin–orbit coupling.", "The remaining notes are on the crystal's structure and ground state.", "Nearly all the compounds of Po from which the hull is built are copies of like elements' compounds, so a missing competing phase is likelier than usual.", "The ground state's two gaps alone don't show whether spin–orbit coupling has inverted the bands.", "Without spin–orbit coupling, the gap in r²SCAN of a compound of Pb, Bi or Po can be far wider than the real one, as it is in PbTe and Bi₂Te₃.", "With spin–orbit coupling a gap in r²SCAN is usually too narrow, unless the bands are inverted, so it needn't be nearer the real one than the gap without."], "structure": {"cell": {"a": 4.346, "c": 9.351}, "sites": [["La", "2c", "1/3", "2/3", 0.25], ["Po", "2a", 0, 0, 0], ["F", "2d", "1/3", "2/3", 0.75]], "relaxed_in": "r²SCAN", "starting_structure": "a calculated one, made by putting other elements into a structure from the Materials Project or the Crystallography Open Database, with its cell estimated from like compounds, by learned potentials and a fit to DFT's volumes"}, "values": {"mean_charges_e": {"La": 1.94, "Po": -1.09, "F": -0.85}, "mean_basin_volumes_Å3": {"La": 21.3, "Po": 42.2, "F": 12.9}}, "ground_state": {"method": "r²SCAN", "program": "our DFT code", "energy_above_hull_meV_per_atom": 12, "magnetic_order": "none"}, "run_times": {"this_property": ["Our DFT code, r²SCAN single point with Bader charges (6 atoms, 324 k-points): 16 s on 4 vCPUs (Intel Xeon)."]}}